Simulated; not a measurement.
{"formula": "ScFe6Ge4", "space_group": "R-3m", "property": "magnetic moments under pressure", "method": {"name": "r²SCAN, from cells of slightly less and more volume with the shape and atoms relaxed, at 0 K", "program": "dft", "known_error": "In our tests of r²SCAN on three strongly magnetic metals, the net moment's fall with pressure was within 12% of the measured one in two of them, but three times too small in YFe₂, and in 29 crystals whose d ln m/d ln V was 1 or more, another meta-GGA found no magnetic order in half, and typically differed by a factor of two in the rest."}, "notes": ["The remaining notes are on the crystal's structure and ground state.", "r²SCAN can give a metal moments that are too large, or that the real one lacks, and can choose the wrong order."], "structure": {"cell": {"a": 5.095, "c": 19.977}, "sites": [["Sc", "3a", 0, 0, 0], ["Fe", "18h", 0.1623, 0.8377, 0.4368], ["Ge", "6c", 0, 0, 0.1306], ["Ge", "6c", 0, 0, 0.3329]], "relaxed_in": "r²SCAN", "starting_structure": "a calculated one from the Materials Cloud three-dimensional crystals database, as copied in the data set Massive Atomic Diversity"}, "values": {"log_moment_slope_with_log_volume": 0.66, "hydrostatic_bulk_modulus_GPa": 139}, "ground_state": {"method": "r²SCAN", "program": "dft", "energy_above_hull_meV_per_atom": 0, "magnetic_order": "antiferromagnetic"}, "notes_on_the_results": {"notes": ["With 2% less and more volume (steps of 0.02 in ln V), and the shape and atoms relaxed, in the same magnetic order, the pressure changes by +2.91 and −2.66 GPa, which is a bulk modulus of 139 GPa. Each 1% of volume changes a by 0.34% and c by 0.32%.", "The integral of the spin density's size, which is 1.62 μB per atom, changes by −1.34% when squeezed and by +1.29% when stretched, so d ln m/d ln V is 0.66."]}, "run_times": {"this_property": ["r²SCAN relaxation in a fixed cell, 5 runs (22 atoms, 392 k-points, spin-polarised): from 53 s (2 steps) to 90 s (4 steps) on 16 vCPUs (AMD EPYC), summing to 6.2 min."]}}